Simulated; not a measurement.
{"what": "The passage of one Re atom through graphene with no defect.", "series": ["Metals through graphene with no defect (the metal changes)", "Re through openings in graphene (the opening changes)", "Re through sheets with no defect (the sheet changes)"], "method": "Plane-wave PAW DFT in our DFT code, with a smooth cutoff about 420 eV, Gaussian smearing of 0.05 eV, a dipole correction and a search for lower electronic states at each minimum and top. Structures, and every value that names no other method, are from r²SCAN+rVV10 on a shifted 2×2 k-mesh, at its own lattice constant. The values of HSE06+rVV10, rev-vdW-DF2, RPBE are single points at those structures, and not their own minima or saddles. HSE06's rVV10 has our DFT code's own fitted damping. RPBE has no dispersion. Each value under energies includes the change that r²SCAN+rVV10 gave on a shifted 4×4 k-mesh. The periodic cell is neutral, with one guest, and the sheet free-standing, with no substrate, metal film or field. Energies are static, with no zero-point or thermal terms, and with collinear spin and no spin–orbit coupling.", "search": "The learned potential PET-MAD-S 1.6 proposed the structures: it dropped the atom on up to ten spots of each face (or of one, where they're alike) and put it at 16 random places in the sheet, all within 2.3 Å of the cell's middle, and relaxed 5 ways through, of which 1 had its minima relaxed in DFT. The minima and tops given here were then relaxed in r²SCAN+rVV10, with every atom free and the cell fixed, the tops by a climbing elastic band. The atom was also dropped on any of the usual sites that those lacked in r²SCAN+rVV10 itself. The path is the lowest over all those hops, which may be joined through copies by symmetry. Hops that looked far lower than the highest weren't climbed. No path was tried on which the atom stays behind in place of one of the sheet's, so a lower route may exist. The landings and the path were chosen on the coarser k-mesh. In choosing the deepest minimum, one more within 0.15 eV of the lowest was also compared on the finer one.", "lab_check": "The barriers are unchecked, as we found no measured one for a metal's passage through a known opening. Against related measurements, mostly on supported sheets or bulk crystals, r²SCAN+rVV10 missed two of our marks. Taking a top under the free atom's energy plus 0.3 eV as passable, it gave 4 of 5 reported outcomes (3 of them inferred with DFT's help), but not the only one that was blocked, Au at bilayer silica. For K on graphene it gave a binding 46% (0.46 eV) stronger, and a height just over 7% lower, than those on graphite, against marks of 25% and 7%. It met our marks on 6 bond lengths in graphene's holes (1.2% off on average; 4 are EXAFS fits of N-doped carbon powders) and on adatoms' sites and magnetism (5 of 6 right, but not Co's site).", "known_errors": "The search can miss a lower path or minimum. A second one, with other random starts and twice the effort, moved 5 of 58 random cases' barriers by over 0.1 eV: one down by 0.4 eV (53%), and four up by 8 to 14%. Another learned potential led DFT to a barrier over 0.1 eV lower in 2 of 27 (by 4 to 5%), and to such a deeper minimum in 1 of 28 (by 7% of its binding). Cells about twice as large moved 10 barriers by 0.05 eV on average (1.5% of their mean, but 45% of the smallest), and their binding energies by up to 7%, though the cases that depend most on the k-mesh weren't among them. In 4 cases VASP, on the same structures, differed by up to 0.02 eV in the barrier (at most 8%) and up to 0.13 eV in the binding energy (29% of that one).", "definitions": "A minimum counts if the guest has pulled none of the sheet's atoms from its place, or else only where no other was found. A landing is the lowest such one that an atom dropped from that side relaxed into, which can lie within the sheet, or at which the proposed paths stopped at over 0.5 Å from the middle on that side, if the way from there has the same top. A barrier is the path's top over that landing, so it leaves out the energy to get away again afterwards. The binding energy is the free atom's and the empty sheet's, less that of the deepest minimum that counts, which needn't lie on the path. A height is over the sheet's middle plane, as that lies about the atom. The solid metal is hcp Re.", "empty_sheet": {"cell": "C72", "unstrained_lattice_constant_A": 2.455, "faces_are_alike": true, "widest_straight_channel_radius_to_the_nuclei_A": 1.42, "buckling_A": 0.02, "cell_moment_muB": {"r²SCAN+rVV10": 0.0, "HSE06+rVV10": 0.0, "rev-vdW-DF2": 0.0, "RPBE": 0.0}, "work_function_of_the_upper_face_eV": 4.26}, "free_atom_moment_muB": {"r²SCAN+rVV10": 5.0, "HSE06+rVV10": 5.0, "rev-vdW-DF2": 5.0, "RPBE": 5.0}, "outcome": "In r²SCAN+rVV10 the cell's moment is 5 μB at the upper landing and 1 at the top, so the barrier assumes that the spin changes freely on the way.", "energies": {"barrier_from_above_eV": {"r²SCAN+rVV10": 5.7, "HSE06+rVV10": 6.29, "rev-vdW-DF2": 5.16, "RPBE": 5.35}, "binding_energy_eV": {"r²SCAN+rVV10": 0.16, "HSE06+rVV10": 0.01, "rev-vdW-DF2": 0.05, "RPBE": -0.55}, "top_over_the_free_atom_eV": {"r²SCAN+rVV10": 5.54, "HSE06+rVV10": 6.28, "rev-vdW-DF2": 5.11, "RPBE": 5.9}, "deepest_minimum_over_the_solid_metal_eV": {"r²SCAN+rVV10": 7.8}, "top_over_the_solid_metal_eV": {"r²SCAN+rVV10": 13.5}}, "agreement": {"barrier_from_above": "The 4 functionals span 1.13 eV (20% of r²SCAN+rVV10's value), and agree on the sign.", "binding_energy": "The 4 functionals span 0.71 eV (444% of r²SCAN+rVV10's value), and differ in sign.", "top_over_the_free_atom": "The 4 functionals span 1.17 eV (21% of r²SCAN+rVV10's value), and agree on the sign."}, "rates": {"about": "log₁₀ of the passages a second of an atom at the upper landing, by Arrhenius's law with an assumed, and not calculated, attempt frequency of 10¹³ per second. It leaves out getting away on the far side, and the atom's leaving by easier ways.", "at_100_C": {"r²SCAN+rVV10": -64.0, "HSE06+rVV10": -72.0, "rev-vdW-DF2": -56.7, "RPBE": -59.3, "spread_in_decades": 15.3}, "at_400_C": {"r²SCAN+rVV10": -29.7, "HSE06+rVV10": -34.1, "rev-vdW-DF2": -25.6, "RPBE": -27.1, "spread_in_decades": 8.5}}, "landing_from_above": {"height_A": 2.23, "nearest_neighbours_A": {"C": [2.18]}, "guest_hirshfeld_moment_muB": 4.65, "guest_bader_charge_e": 0.33, "largest_move_of_a_sheet_atom_A": 0.15, "cell_moment_muB": {"r²SCAN+rVV10": 5.0, "HSE06+rVV10": 5.0, "rev-vdW-DF2": 5.0, "RPBE": 5.0}, "work_function_of_the_upper_face_eV": 4.18}, "top_of_the_path": {"height_A": 0.42, "nearest_neighbours_A": {"C": [1.93, 1.93, 1.94, 1.95, 2.27, 2.27, 2.43, 2.43]}, "guest_hirshfeld_moment_muB": 0.29, "guest_bader_charge_e": 1.34, "sheet_bonds_opened": ["C–C from 1.42 to 2.90 Å", "C–C from 1.42 to 2.91 Å"], "largest_move_of_a_sheet_atom_A": 1.73, "cell_moment_muB": {"r²SCAN+rVV10": 1.0, "HSE06+rVV10": 1.0, "rev-vdW-DF2": 1.0, "RPBE": 1.0}, "work_function_of_the_upper_face_eV": 4.39, "energy_of_bending_the_sheet_alone_eV": 13.41}, "path": {"about": "From above to below, in r²SCAN+rVV10, without the finer mesh. Energies count from the landing from above, and the images' include the smearing's entropy.", "steps": [{"minimum_eV": 0.0, "height_A": 2.23, "nearest_neighbours_A": {"C": [2.18]}}, {"hop": "not climbed, as it looked far lower than the highest"}, {"minimum_eV": 0.03, "height_A": 2.23, "nearest_neighbours_A": {"C": [2.24, 2.24]}}, {"hop": "climbed", "top_eV": 5.7, "images_height_A": [2.23, 2.21, 2.2, 1.96, 1.37, 1.2, 0.42, -0.08, -0.08], "images_eV": [0.04, 0.02, 0.03, 0.75, 3.92, 4.14, 5.7, 3.84, 3.39], "images_cell_moment_muB": [5.0, 5.0, 5.0, 5.0, 1.0, 1.0, 1.0, 1.0, 1.0]}, {"minimum_eV": 3.39, "height_A": -0.08, "nearest_neighbours_A": {"C": [1.96, 1.98, 1.98, 2.09, 2.13, 2.26, 2.44]}}, {"hop": "climbed", "top_eV": 4.98, "images_height_A": [-0.08, -0.33, -0.09, -0.6, -1.17, -1.26, -1.62, -2.16, -2.23], "images_eV": [3.39, 4.68, 3.48, 4.98, 2.94, 2.89, 3.82, 0.25, 0.04], "images_cell_moment_muB": [1.0, 1.0, 1.0, 1.0, 1.0, 1.0, 1.0, 5.0, 5.0], "its_dips_relaxed": [{"minimum_eV": 3.4, "height_A": -0.08, "nearest_neighbours_A": {"C": [1.96, 1.98, 1.98, 2.09, 2.13, 2.26, 2.45]}}, {"minimum_eV": 2.87, "height_A": -1.24, "nearest_neighbours_A": {"C": [1.92, 1.92, 1.95, 1.95, 2.34, 2.34]}}]}, {"minimum_eV": 0.03, "height_A": -2.23, "nearest_neighbours_A": {"C": [2.24, 2.24]}}, {"hop": "not climbed, as it looked far lower than the highest"}, {"minimum_eV": 0.0, "height_A": -2.23, "nearest_neighbours_A": {"C": [2.18]}}]}, "structures": {"about": "Cartesian positions in Å, from r²SCAN+rVV10, of the guest and of 24 of the sheet's atoms about its way.", "cell": [[14.728, 0.0, 0.0], [-7.364, 12.755, 0.0], [0.0, 0.0, 14.0]], "empty": ["C 0.00 1.42 0.00", "C 1.23 0.71 0.01", "C -1.23 3.54 0.00", "C 0.00 2.83 0.00", "C 2.45 -2.83 0.00", "C 1.23 -0.71 0.01", "C 2.45 -1.42 0.01", "C 2.45 1.42 0.01", "C 3.68 0.71 0.01", "C 1.23 3.54 0.00", "C 2.45 2.83 0.01", "C 3.68 -0.71 0.01", "C -3.68 0.71 0.00", "C -2.45 -2.83 0.00", "C -1.23 -3.54 0.00", "C -3.68 -0.71 0.00", "C -2.45 -1.42 0.00", "C -2.45 1.42 0.00", "C -1.23 0.71 0.00", "C -2.45 2.83 -0.01", "C 0.00 -2.83 0.01", "C 1.23 -3.54 0.00", "C -1.23 -0.71 0.00", "C 0.00 -1.42 0.01"], "landing_from_above": ["Re -2.59 1.49 2.32", "C 0.01 1.42 0.04", "C 1.23 0.71 0.01", "C -1.22 3.55 0.04", "C 0.01 2.84 0.02", "C 2.46 -2.83 -0.01", "C 1.23 -0.71 0.01", "C 2.46 -1.42 -0.01", "C 2.46 1.42 -0.01", "C 3.68 0.71 -0.02", "C 1.23 3.54 -0.01", "C 2.46 2.83 -0.01", "C 3.68 -0.71 -0.01", "C -3.70 0.70 0.10", "C -2.45 -2.84 -0.01", "C -1.23 -3.55 -0.01", "C -3.69 -0.72 0.04", "C -2.46 -1.42 0.02", "C -2.45 1.42 0.15", "C -1.21 0.70 0.08", "C -2.45 2.86 0.09", "C 0.00 -2.84 -0.01", "C 1.23 -3.54 -0.02", "C -1.22 -0.72 0.04", "C 0.00 -1.42 0.01"], "top_of_the_path": ["Re -0.94 0.00 -0.01", "C 0.12 1.54 0.47", "C 1.29 0.75 0.60", "C -1.21 3.52 -0.11", "C 0.05 2.88 0.20", "C 2.49 -2.86 0.35", "C 1.29 -0.75 0.60", "C 2.51 -1.44 0.48", "C 2.51 1.44 0.48", "C 3.72 0.71 0.43", "C 1.27 3.58 0.24", "C 2.49 2.86 0.35", "C 3.72 -0.71 0.43", "C -3.80 0.71 -0.56", "C -2.44 -2.82 -0.35", "C -1.21 -3.52 -0.10", "C -3.80 -0.71 -0.56", "C -2.56 -1.42 -0.74", "C -2.56 1.42 -0.74", "C -1.67 0.72 -1.67", "C -2.44 2.82 -0.35", "C 0.05 -2.88 0.20", "C 1.27 -3.58 0.25", "C -1.67 -0.72 -1.66", "C 0.12 -1.54 0.47"]}, "run_times": ["relaxation with r²SCAN+rVV10 in our DFT code (2 atoms): 4 s on 8 vCPUs (AMD EPYC).", "starting structures, relaxed by the learned potential PET-MAD-S 1.6 (72 atoms): 62 s on 4 vCPUs (AMD EPYC).", "r²SCAN+rVV10 relaxations in our DFT code, with searches for lower electronic states, 9 runs (72 to 73 atoms): 69 to 454 s each on 16 vCPUs (AMD EPYC).", "a search for resting places and paths, by the learned potential PET-MAD-S 1.6 (73 atoms): 986 s on 8 vCPUs (AMD EPYC).", "r²SCAN+rVV10 climbing elastic band in our DFT code, with a search for lower electronic states at its top, 2 runs (73 atoms): 1,717 to 2,954 s each on 16 vCPUs (AMD EPYC).", "single points in our DFT code, with searches for lower electronic states, by r²SCAN+rVV10, rev-vdW-DF2, RPBE, 5 runs (1 to 73 atoms): 47 to 461 s each on 16 vCPUs (AMD EPYC, Intel Xeon 6975P-C).", "HSE06+rVV10 single point in our DFT code, started from r²SCAN+rVV10's, with searches for lower electronic states, 4 runs (1 to 73 atoms): 14 to 30 s each on one H200.", "single points in our DFT code, with searches for lower electronic states, by r²SCAN+rVV10 (72 atoms): 179 s on 16 vCPUs (AMD EPYC).", "r²SCAN+rVV10 relaxation of the solid metal in our DFT code (2 atoms): 32 s on 8 vCPUs (AMD EPYC)."]}